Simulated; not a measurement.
{"formula": "Ba4Ir3TaO12", "space_group": "R-3m", "property": "large polarons", "method": {"name": "r²SCAN, by Fröhlich's model and Feynman's solution of it, from the band masses, the Born charges and the vibrations at Γ", "program": "dft", "known_error": "In our tests on six simple semiconductors and halides, the electrons' coupling lay within 20% of the value that follows from measurements in five (listed by Devreese, arXiv:cond-mat/0004497) and was half of it in CuCl (whose measured phonon we took from memory), and holes, edges of d or f bands and compounds of Pb, Bi or Po weren't tested."}, "notes": ["Spin–orbit coupling is left out. Where an edge is made of the levels of Ir or Ta, other than s levels, it can change that carrier's mass severalfold, and the other values change with the mass.", "Masses are in electron masses, at the polar phonons' energy from each band edge, and α is the Fröhlich coupling. The model leaves out short-range forces, which can trap a carrier whatever its α.", "Here k is in the reciprocal vectors of the cell that is given."], "caution": "Some of these results are doubtful; see the notes after them.", "structure": {"cell": {"a": 5.784, "c": 28.613}, "sites": [["Ba", "6c", 0, 0, 0.2145], ["Ba", "6c", 0, 0, 0.3706], ["Ir", "3a", 0, 0, 0], ["Ir", "6c", 0, 0, 0.0877], ["Ta", "3b", 0, 0, 0.5], ["O", "18h", 0.1598, 0.8402, 0.9563], ["O", "18h", 0.1632, 0.8368, 0.5394]], "relaxed_in": "r²SCAN", "starting_structure": "a guess, made by putting other elements into another crystal's structure, and relaxing or resizing it with learned potentials"}, "values": {"electron_frohlich_coupling": 1.84, "electron_polaron_binding_meV": 91, "electron_polaron_mass_m_e": 1.1, "hole_frohlich_coupling": 2.78, "hole_polaron_binding_meV": 139, "hole_polaron_mass_m_e": 3.9, "mean_longitudinal_polar_phonon_meV": 48}, "ground_state": {"method": "r²SCAN", "program": "dft", "energy_above_hull_meV_per_atom": 0, "magnetic_order": "none"}, "notes_on_the_results": {"notes": ["ε∞ is 6.95 and ε₀ is 23.8, and 1/ε∞ − 1/ε₀, as a mean over directions, is 0.106. The longitudinal polar modes that screen most lie between 17 and 90 meV. One mean stands for them only roughly.", "Electrons, at Γ: the conductivity mass is 0.77, and α uses ⟨√m⟩² = 0.88. Summed over the polar modes, α is 1.84, and with a mean phonon of 48 meV the length √(ħ/2mω) is 9.4 Å. The polaron is bound by 91.1 meV, and its mass is 1.1. With the band's anisotropy, the coupling is taken to add to the polaron's mass as α = 2.03 would in a round band. By direction and band, the masses run from about 0.38 to 1.5 or more, so one mass stands for them only roughly.", "Holes, at the zone-boundary point k = (0, 0.5, 1): the conductivity mass is 2.2, and α uses ⟨√m⟩² = 2.2. Summed over the polar modes, α is 2.78, and with a mean phonon of 48 meV the length √(ħ/2mω) is 6.0 Å. The polaron is bound by 139 meV, and its mass is 3.9. So heavy a carrier, with so short a length, may really be a small polaron, which this model doesn't describe.", "With so narrow a calculated gap, ε∞ and a light band's mass can be far off, and the polarons' values with them.", "The remaining notes are on the crystal's structure and ground state.", "In r²SCAN, a gap as narrow as this crystal's is often half the real one, or less."]}, "run_times": {"this_property": ["r²SCAN DFPT Γ-point phonons, permittivity and Born charges with their ground state (20 atoms, 196 k-points, further k-points of its own for the field's response): 2.4 min on 16 vCPUs (Intel Xeon).", "r²SCAN single point with band energies, 2 runs (20 atoms, 108 k-points): 21 s (bands at 98 k-points) and 24 s (bands at 56 k-points) on 16 vCPUs (Intel Xeon).", "Together these used 51 vCPU-minutes."]}}